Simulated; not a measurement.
{"formula": "Na2CeScCl8", "space_group": "P2/m", "property": "orbital make-up of the electronic states", "method": {"name": "r²SCAN+U (U = 1 eV on Ce), with Löwdin's projections of the states", "program": "dft", "known_error": "We haven't tested it with a U on an f shell, and without a U another choice of orbitals often changes a share by 10 to 60% of itself, and typically moves a centre by 0.1 eV, or by 0.3 for an early metal's d and 0.7 for a metal's p."}, "notes": ["The DFT code projects the states on free atoms' orbitals, made orthogonal by Löwdin's method, and our own script averages over energy, so counts and shares are approximate.", "A shell's centre is the mean energy of the middle 80% of its filled states, over all its element's atoms, and its marks are the means around their 10% and 90% points. Its count includes its share of the bonds, so a formally empty shell has one too.", "The U lowers the filled states of the shell that it acts on and raises the empty ones, so these figures depend on its size.", "The shares of the highest filled and the lowest empty state are means over any states that are degenerate with them. Those within 0.3 eV can differ, since a flatter band nearby can outweigh that state.", "The rest of the states lies in shells that aren't named, such as most elements' outer s, or in no orbital, as between the atoms. Most metals' empty p shells aren't projected on, so their neighbours' counts and shares take in part of that weight.", "The d shells of Ce and Sc are wide enough to take in part of the neighbours' states, so their weight in the filled states can be too high.", "These states are calculated without spin–orbit coupling, which would split Ce 4f.", "The remaining notes are on the crystal's structure and ground state.", "In our tests on UO₂, CeO₂ and CeF₃, the gap in r²SCAN+U was about 1 to 3 eV too narrow (against the measured gaps in Chen and Kaltsoyannis, J. Phys. Chem. C 126, 11426, 2022; Lukens et al., Chemical Science, 2023; and Itoh et al., Journal of Luminescence, 2009).", "r²SCAN+U can choose the wrong magnetic order, or give one to a crystal that really has none."], "caution": "The crystal's structure or ground state is in some doubt; see the notes after the results.", "structure": {"cell": {"a": 6.229, "b": 8.147, "c": 6.479, "beta": 92.41}, "sites": [["Na", "2i", 0, 0.262, 0], ["Ce", "1g", 0.5, 0, 0.5], ["Sc", "1h", 0.5, 0.5, 0.5], ["Cl", "2m", 0.2281, 0, 0.1648], ["Cl", "2n", 0.2536, 0.5, 0.1947], ["Cl", "4o", 0.2806, 0.2732, 0.6567]], "relaxed_in": "r²SCAN+U (U = 1 eV on Ce)", "starting_structure": "a calculated one from the Alexandria database"}, "values": {"filled_shells": {"Ce 5d": {"electrons_per_atom": 1.5, "centre_eV": null, "lower_mark_eV": null, "upper_mark_eV": -2.5}, "Ce 4f": {"electrons_per_atom": 1.2, "centre_eV": -0.19, "lower_mark_eV": -2.4, "upper_mark_eV": 0.0}, "Sc 3d": {"electrons_per_atom": 1.4, "centre_eV": null, "lower_mark_eV": null, "upper_mark_eV": -2.7}, "Cl 3p": {"electrons_per_atom": 5.5, "centre_eV": -2.88, "lower_mark_eV": -4.0, "upper_mark_eV": -1.9}}, "shares_within_0.3_eV_of_the_valence_band_top_percent": {"Ce 4f": 100}, "shares_within_0.3_eV_of_the_conduction_band_bottom_percent": {"Ce 4f": 91, "Sc 3d": 5, "Cl 3p": 3, "the rest": 1}, "shares_of_the_highest_filled_state_percent": {"Ce 4f": 100}, "shares_of_the_lowest_empty_state_percent": {"Ce 4f": 80, "Sc 3d": 17, "Cl 3p": 1, "the rest": 1}, "other_spins_edge_below_the_valence_band_top_eV": 1.65, "other_spins_edge_above_the_conduction_band_bottom_eV": 0.36, "top_and_bottom_have_opposite_spins": false}, "ground_state": {"method": "r²SCAN+U", "program": "dft", "energy_above_hull_meV_per_atom": 45, "magnetic_order": "ferromagnetic", "kind_of_order_is_decided_in_this_method": false}, "notes_on_the_results": {"notes": ["Part of Ce 5d lies far down, among the s bands, which pull its lower mark down to −15.2 eV, and can pull its centre too, which comes out at −5.06 eV, so neither is given as a value.", "Part of Sc 3d lies far down, among the s bands, which pull its lower mark down to −11.5 eV, and can pull its centre too, which comes out at −3.99 eV, so neither is given as a value.", "Energies are from the valence-band top, and states are counted down to −12 eV, or −17 for Ce 5d, Sc 3d and Cl 3p. A shell may have gaps between its marks, so its centre is a mean and needn't be a level. Weight in a distant band can pull a mark far out, and the centre too.", "The remaining notes are on the crystal's structure and ground state.", "The magnetic order is undecided, since the lowest states are too close to rank with confidence.", "The electrons with a U may settle in several states, and this is the lowest that a search found in this cell."]}, "run_times": {"this_property": ["r²SCAN+U single point with density of states (12 atoms, 48 k-points, 567-point k-mesh for the density of states, spin-polarised): 59 s on 16 vCPUs (Intel Xeon)."]}}